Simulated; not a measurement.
{"step": "Sc(cyclo[C(CH2)CHCHCHCH])(MeCp)2* → Sc(MeCp)2* + cyclo[C(CH2)CHCHCHCH]*", "abbreviations": {"MeCp": "methylcyclopentadienyl, C6H7"}, "face": "ScSi(010)", "about": "Part of a network of reactions for the thermal atomic layer deposition of ScSi on itself. The slab was cut from the crystal at rev-vdW-DF2's lattice (a = 3.975, b = 9.870, c = 3.658 Å), and is 7.6 Å thick, with its lowest 50% of atoms held and Sc and Si outermost. In rev-vdW-DF2 it had the lowest surface energy of 26 endings of 9 low-index faces that aren't polar, each in its smallest cell, at chemical potentials midway between those of the film's equilibria with its two neighbouring solids. In rev-vdW-DF2's tests of this slab with Cl, CO and an adatom, a finer k-mesh than the energies' moved an energy of adsorption by up to 0.01 eV (0.6%), a wider cell (where the site was the same) by 0.007 eV (0.3%), and more held layers by 0.02 eV (1.1%), where the percentages are of those energies' mean size. Its low work function can bring the program's warning of density in the vacuum, but 7.5 Å more vacuum moved the energies of HN(CH₃)₂, CH₃ and Br by at most 0.001 eV (0.1% of their binding).", "method": "Plane-wave PAW DFT in our DFT code. rev-vdW-DF2 made the structures and vibrations, from starts that learned potentials proposed, and r²SCAN+rVV10, optB88-vdW and RPBE are single points on those structures. optB88-vdW is close kin to rev-vdW-DF2, so their agreement shows little, and RPBE has no dispersion, so it binds large fragments too weakly. A star marks what is adsorbed. Each fragment is alone in its cell on a clean face, where a film that grows is crowded and rough. Energies are electronic, with no zero-point energy unless they say so. The slab is Sc44Si44, with its lowest 44 atoms held, in a cell of 1.60 nm² by 27.5 Å, with a dipole correction. Its k-mesh is 2×2 shifted for structures and 2×2 shifted for energies, which are extrapolated from a Gaussian smearing of 0.2 eV. Each energy had a search for lower electronic states. rev-vdW-DF2's also tested for a magnet, and the other methods have spin only where it found one. Wavenumbers are with the slab held still, so by the reduced mass the stretch of a bond to one of its atoms is too low, by up to about half where that atom is much the lighter. Reactants and products are each at their lowest found, and apart, from runs that aren't among those timed here. Atoms count as bonded within 1.22 times the sum of their covalent radii plus 0.1 Å, and hollows of different stacking aren't told apart.", "search": "The learned potential PET-MAD began 32 scans, and refined the lowest, which it also tried at 24 other places. Another learned potential climbed from 32 copies of the lowest tops. DFT tried 3 of the lowest paths, and a lower one may exist. Moves between sites and conformers are taken to be faster than the step. One calculator jumped between all these structures, which is the likely cause of any warning on its trajectory's energy.", "known_errors": ["Against 15 barriers of small molecules on Ru, Rh, Ir and NiAl, derived from measurements (three are those of functionals that match molecular beams, one of them RPBE), the mean absolute error was 0.41 eV (46% of the mean size) in rev-vdW-DF2, 0.50 (55%) in r²SCAN+rVV10, 0.35 (39%) in optB88-vdW and 0.16 (18%) in RPBE. On average rev-vdW-DF2 put the 7 from the gas 0.56 eV (77%) too low, the 5 splittings on the surface 0.29 eV (31%) too low and the 3 recombinations 0.28 eV (22%) too high. In rev-vdW-DF2, 29 differences between them of over 0.2 eV (0.87 on average) were 58% off, and 86% had the right sign. So rev-vdW-DF2 missed our pass mark (0.2 eV and 25%, with differences under 50% off and 85% right in sign). RPBE met it. Trends between faces are barely tested. No measured case had a halogen, a precursor or a large ligand, or was on Mo or a silicide.", "In all 26 whole reactions that were checked against tabulated enthalpies (of metal halides, carbonyls and RuO₄), all four methods put the way from the gaseous precursor to the film too far uphill, by a mean 1.6 to 1.9 eV a molecule (47% to 57% of the mean size). Their spread doesn't show this error, and how it's shared among the steps is unknown.", "A random 162 steps were searched again on PET-MAD alone, about three times as hard and from another seed. In rev-vdW-DF2 its top was over 0.1 eV lower (about 14% of a typical barrier) in 24, and that much higher in 11. Only 10 of the lower ones were converged saddles that lead to the products, and those were at most 0.5 eV lower.", "As a test of the program alone, VASP made r²SCAN+rVV10 single points on the same structures for 1099 steps of smaller fragments without spin. Its barriers differed from our DFT code's by a mean 0.004 eV (0.6% of their mean size), and by at most 0.03."], "outcome": "The top is a saddle that was converged on DFT's forces, with a negative curvature along its mode. DFT relaxations from its two sides gave the structures before and after it. Those could stop at 0.05 eV/Å, so either may be a shelf and no true minimum.", "top_above_the_reactants_eV": {"r²SCAN+rVV10": 0.58, "optB88-vdW": 0.48, "RPBE": 0.52}, "reaction_energy_eV": {"rev-vdW-DF2": -0.33, "r²SCAN+rVV10": -0.29, "optB88-vdW": -0.31, "RPBE": -0.56, "range": "0.27 eV, 72% of their mean size (0.04 eV without RPBE)", "signs": "agree"}, "rates": {"about": "By transition-state theory, at kT/h over the highest in free energy of the top and the two sides, with no tunnelling, diffusion or count of equivalent paths. Where two fragments meet, a constant is per site, and is to be multiplied by both coverages. The adsorbate's atoms vibrate harmonically on a rigid slab, with imaginary modes and those under 50 cm⁻¹ raised to that, which understates the entropy of what is loosely bound.", "°C": [200, 300, 400], "forward": {"rev-vdW-DF2_zero_point_change_to_the_top_eV": -0.14, "rev-vdW-DF2_prefactor_over_the_top_at_300_°C_per_s": "2.5e+13", "log10_rate_constant_per_s": {"rev-vdW-DF2": [9.4, 10.2, 10.7], "r²SCAN+rVV10": [8.7, 9.6, 10.2], "optB88-vdW": [9.7, 10.4, 10.9], "RPBE": [9.3, 10.1, 10.6], "range": [1.0, 0.8, 0.7], "range_without_RPBE": [1.0, 0.8, 0.7]}}, "backward": {"rev-vdW-DF2_zero_point_change_to_the_top_eV": -0.03, "rev-vdW-DF2_prefactor_over_the_top_at_300_°C_per_s": "4.3e+12", "log10_rate_constant_per_s": {"rev-vdW-DF2": [4.0, 5.6, 6.7], "r²SCAN+rVV10": [3.7, 5.3, 6.4], "optB88-vdW": [4.5, 6.0, 7.0], "RPBE": [1.5, 3.5, 4.9], "range": [3.0, 2.5, 2.1], "range_without_RPBE": [0.8, 0.7, 0.6]}}}, "in_rev-vdW-DF2": {"apart": {"Sc(cyclo[C(CH2)CHCHCHCH])(MeCp)2*": "Sc to 3 Sc and 1 Si; C to 1 Sc (×9); H to 1 Sc (×3)", "Sc(MeCp)2*": "Sc to 4 Sc and 1 Si; C to 1 Sc (×4); H to 1 Sc (×4)", "cyclo[C(CH2)CHCHCHCH]*": "C to 1 Sc (×6)"}, "along_the_path": {"before": {"eV_against_the_top_on_the_structures_mesh": -0.43, "parting_Sc1–C2_Å": 2.52, "bonded": "Sc to 2 Sc and 1 Si; C to 1 Sc (×6); H to 1 Sc (×3)"}, "top": {"eV_against_the_top_on_the_structures_mesh": 0.0, "parting_Sc1–C2_Å": 3.78, "bonded": "Sc to 2 Sc and 1 Si; C to 1 Sc (×8); H to 1 Sc (×3)"}, "after": {"eV_against_the_top_on_the_structures_mesh": -0.24, "parting_Sc1–C2_Å": 4.51, "bonded": "Sc to 3 Sc and 1 Si; C to 2 Sc; C to 1 Sc (×6); H to 1 Sc (×2)"}}, "at_the_top": {"bonds_to_the_slab_Å": {"Sc1–Si(s)": [2.86], "Sc1–Sc(s)": [3.44, 3.48], "C2–Sc(s)": [2.36], "C6–Sc(s)": [2.73], "C8–Sc(s)": [2.65], "C10–Sc(s)": [2.49], "C21–Sc(s)": [2.54], "H22–Sc(s)": [2.24], "C23–Sc(s)": [2.59], "C32–Sc(s)": [2.53], "H33–Sc(s)": [2.12], "C34–Sc(s)": [2.67], "H35–Sc(s)": [2.26]}, "own_bonds_Å": {"C2–C5": 1.47, "C5–C6": 1.43, "C6–C8": 1.42, "C8–C10": 1.43, "C5–C12": 1.43, "C10–C12": 1.43, "Sc1–C18": 2.62, "C14–C18": 1.5, "Sc1–C19": 2.53, "C18–C19": 1.42, "Sc1–C21": 2.48, "C19–C21": 1.42, "Sc1–C23": 2.51, "C21–C23": 1.44, "Sc1–C25": 2.56, "C18–C25": 1.41, "C23–C25": 1.43, "Sc1–C31": 2.57, "C27–C31": 1.5, "Sc1–C32": 2.5, "C31–C32": 1.43, "Sc1–C34": 2.39, "C32–C34": 1.46, "Sc1–C36": 2.42, "C34–C36": 1.43, "Sc1–C38": 2.51, "C31–C38": 1.41, "C36–C38": 1.42}, "bader_charge_e": -1.61, "bader_charges_e": {"Sc1": 1.46, "C2": -0.39, "C5": -0.04, "C6": -0.19, "C8": -0.2, "C10": -0.23, "C12": -0.15, "C14": 0.04, "C18": -0.08, "C19": -0.13, "C21": -0.28, "C23": -0.3, "C25": -0.15, "C27": 0.02, "C31": -0.11, "C32": -0.33, "C34": -0.33, "C36": -0.15, "C38": -0.13}, "work_function_eV": {"clean": 2.94, "with_it": 2.96}, "d_band_centre_of_the_bonded_atoms_when_clean_eV": 1.38, "largest_move_of_a_slab_atom_Å": 0.23, "wavenumbers_cm-1": "94i 52 55 57 65 79 85 93 107 115 129 135 163 177 183 200 201 221 228 240 262 276 297 313 321 329 335 337 352 411 560 578 582 592 601 620 621 631 632 640 647 674 687 700 742 766 793 804 823 824 834 840 846 855 880 904 918 943 954 965 971 999 1012 1013 1016 1019 1027 1030 1041 1065 1072 1114 1126 1199 1209 1213 1234 1257 1302 1306 1345 1347 1352 1363 1364 1365 1370 1376 1386 1409 1424 1433 1439 1440 1456 1470 1489 2707 2815 2857 2910 2910 2927 2936 2953 2965 2987 3002 3008 3019 3030 3055 3082 3123 3128 3138 3150", "structure_Å": "Sc1 0.00 0.00 2.50; C2 -1.41 -3.50 2.31; H3 -2.48 -3.40 2.54; H4 -0.87 -2.75 2.93; C5 -0.91 -4.87 2.47; C6 0.45 -5.31 2.44; H7 1.33 -4.66 2.56; C8 0.49 -6.73 2.41; H9 1.35 -7.36 2.63; C10 -0.87 -7.19 2.42; H11 -1.17 -8.22 2.69; C12 -1.71 -6.04 2.46; H13 -2.80 -6.07 2.63; C14 1.10 -0.49 6.05; H15 1.96 -0.81 6.66; H16 0.26 -1.15 6.31; H17 0.85 0.53 6.35; C18 1.46 -0.58 4.60; C19 2.11 0.42 3.83; H20 2.34 1.43 4.17; C21 2.48 -0.13 2.58; H22 3.17 0.40 1.90; C23 2.02 -1.49 2.55; H24 2.28 -2.28 1.84; C25 1.36 -1.74 3.79; H26 0.94 -2.69 4.10; C27 -3.37 -0.55 3.77; H28 -4.35 -0.07 3.94; H29 -3.14 -1.18 4.64; H30 -3.49 -1.22 2.90; C31 -2.31 0.47 3.52; C32 -2.16 1.24 2.32; H33 -3.05 1.60 1.74; C34 -1.03 2.16 2.51; H35 -0.98 3.14 1.99; C36 -0.55 1.94 3.84; H37 0.24 2.49 4.33; C38 -1.32 0.90 4.43; H39 -1.19 0.49 5.43; Si(s) -0.20 -0.22 -0.35; Sc(s) 0.08 2.48 0.11; Sc(s) 2.42 -0.72 0.11; Sc(s) -0.57 -2.96 0.18; Sc(s) 1.70 -6.09 0.14; Sc(s) -1.12 -8.13 0.12; Sc(s) -2.83 0.35 0.05"}}, "notes": ["Whatever has over nine atoms other than H is in a wider cell than the rest. Each energy is taken against its own cell's clean slab."], "doubts": ["Some of these results are doubtful; see the notes after them."], "notes_on_the_results": {"doubts": ["Sc(cyclo[C(CH2)CHCHCHCH])(MeCp)2* has a ring that lies on the slab, and holds its Sc by only one carbon, so it's well on the way to splitting."]}, "run_times": ["a search for a fragment's poses with the learned potential PET-MAD (127 atoms): 2,342 s on 16 vCPUs (Intel Xeon).", "a search for a step's saddles with the learned potential PET-MAD (127 atoms): 2,831 s on 16 vCPUs (AMD EPYC).", "rev-vdW-DF2 search for a saddle and its ends in our DFT code, with the learned potential PET-MAD choosing the steps, 2 runs (127 atoms): 1,113 to 2,979 s each on 16 vCPUs (AMD EPYC, Intel Xeon).", "rev-vdW-DF2 relaxation of a slab in our DFT code (88 atoms): 95 s on 16 vCPUs (Intel Xeon).", "rev-vdW-DF2 single point on a slab in our DFT code, with a search for lower electronic states, 3 runs (88 to 127 atoms): 34 to 337 s each on 16 vCPUs (AMD EPYC).", "r²SCAN+rVV10 single point on a slab in our DFT code, with a search for lower electronic states, 2 runs (88 to 127 atoms): 168 to 173 s each on 16 vCPUs (AMD EPYC, Intel Xeon).", "optB88-vdW single point on a slab in our DFT code, with a search for lower electronic states, 2 runs (88 to 127 atoms): 49 to 89 s each on 16 vCPUs (AMD EPYC).", "RPBE single point on a slab in our DFT code, with a search for lower electronic states, 2 runs (88 to 127 atoms): 48 to 59 s each on 16 vCPUs (Intel Xeon).", "searches for saddles and their ends with a learned potential, and not DFT (127 atoms): 36 s on one shared H100.", "rev-vdW-DF2 force constants of an adsorbate by finite differences in our DFT code, 7 runs (127 atoms): 760 to 2,171 s each on 16 vCPUs (AMD EPYC, Intel Xeon)."]}